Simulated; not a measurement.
{"formula": "MnPt5Se", "space_group": "P4/mmm", "property": "altermagnetism and spin splitting", "method": {"name": "r²SCAN", "program": "dft", "known_error": "Its classing of a given order agreed with a second analysis for all 137 antiferromagnets in our tests, so it is as sure as the calculated order and structure."}, "notes": ["The values leave out spin–orbit coupling.", "The remaining notes are on the crystal's structure and ground state.", "r²SCAN can give a metal moments that are too large, or that the real one lacks, and can choose the wrong order."], "values": {"is_altermagnet": false, "largest_spin_moment_within_a_sphere_μB": 4.2}, "structure": {"cell": {"a": 3.928, "c": 7.37}, "sites": [["Mn", "1a", 0, 0, 0], ["Pt", "1c", 0.5, 0.5, 0], ["Pt", "4i", 0, 0.5, 0.2648], ["Se", "1d", 0.5, 0.5, 0.5]], "relaxed_in": "r²SCAN", "starting_structure": "a calculated one from the Open Quantum Materials Database"}, "ground_state": {"method": "r²SCAN", "program": "dft", "energy_above_hull_meV_per_atom": 144, "magnetic_order": "antiferromagnetic"}, "notes_on_the_results": {"notes": ["In the calculated order, spins are parallel out to 5.55 Å, and opposed in all of the Mn–Mn pairs at 7.37 Å and in none at 7.86 Å. The real crystal's pattern can be another.", "It isn't an altermagnet, since a translation takes one spin's atoms to the other's, which makes the two spins' bands the same at every k-point. None of the orders that were searched is one."]}}